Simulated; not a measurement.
{"formula": "C8H11N4NaO8", "space_group": "P-1", "property": "spin–orbit splittings at the band edges", "method": {"name": "r²SCAN with spin–orbit coupling", "program": "dft", "known_error": "In our tests on 11 semiconductors with no atom heavier than tellurium, r²SCAN's split-off energies were typically 5% under the measured ones (in Carrier and Wei, arXiv:cond-mat/0403409), while its gaps are usually too narrow, and its spin splittings have had only one test against measurement (Sakano et al., arXiv:1205.3005)."}, "notes": ["The bands, and so the gap, were made self-consistent with spin–orbit coupling, with no atom moved.", "The crystal has an inversion, which with time reversal keeps every level twofold, so no band's spins are split.", "Coordinates of k are in the reciprocal axes of the conventional cell.", "The remaining notes are on the crystal's structure and ground state.", "The gap in r²SCAN+rVV10 is typically 20 to 30% too narrow, by our tests."], "values": {"r²SCAN_gap_without_the_coupling_eV": 3.03, "r²SCAN_gap_with_the_coupling_eV": 3.03, "valence_top_at": "Γ", "conduction_bottom_at": "near k = (0.46, −0.08, 0.29)", "valence_spin_splitting_meV": 0, "valence_spin_splitting_coefficient_α_eV_Å": 0, "conduction_spin_splitting_meV": 0, "conduction_spin_splitting_coefficient_α_eV_Å": 0}, "structure": {"cell": {"a": 6.199, "b": 9.848, "c": 10.273, "alpha": 69.93, "beta": 80.61, "gamma": 80.77}, "sites": [["Na", "2i", 0.1722, 0.3441, 0.0928], ["C", "2i", 0.1961, 0.1296, 0.8928], ["C", "2i", 0.2325, 0.697, 0.4566], ["C", "2i", 0.2343, 0.5458, 0.5192], ["C", "2i", 0.2728, 0.7575, 0.3116], ["C", "2i", 0.2857, 0.0984, 0.665], ["C", "2i", 0.3107, 0.516, 0.2898], ["C", "2i", 0.3252, 0.9379, 0.7338], ["C", "2i", 0.3541, 0.8897, 0.8845], ["O", "2i", 0.1242, 0.1375, 0.3027], ["O", "2i", 0.1195, 0.2083, 0.9622], ["O", "2i", 0.1953, 0.5513, 0.8815], ["O", "2i", 0.2028, 0.4773, 0.6484], ["O", "2i", 0.2782, 0.8919, 0.2422], ["O", "2i", 0.3066, 0.1544, 0.5374], ["O", "2i", 0.3441, 0.4362, 0.2169], ["O", "2i", 0.441, 0.7683, 0.9461], ["N", "2i", 0.2169, 0.1815, 0.7493], ["N", "2i", 0.2696, 0.9854, 0.9546], ["N", "2i", 0.2741, 0.4628, 0.4311], ["N", "2i", 0.3101, 0.6629, 0.2347], ["H", "2i", 0.1723, 0.1412, 0.3864], ["H", "2i", 0.1842, 0.0413, 0.2954], ["H", "2i", 0.2019, 0.5289, 0.7947], ["H", "2i", 0.1948, 0.2953, 0.7054], ["H", "2i", 0.1776, 0.8921, 0.7259], ["H", "2i", 0.2022, 0.7661, 0.5212], ["H", "2i", 0.2723, 0.9509, 0.0626], ["H", "2i", 0.2792, 0.3518, 0.4731], ["H", "2i", 0.335, 0.5873, 0.8739], ["H", "2i", 0.3505, 0.7031, 0.1287], ["H", "2i", 0.4625, 0.8908, 0.6761]], "relaxed_in": "r²SCAN+rVV10", "starting_structure": "a measured one from the Crystallography Open Database"}, "ground_state": {"method": "r²SCAN+rVV10", "program": "dft", "energy_above_hull_meV_per_atom": 78, "magnetic_order": "none"}, "notes_on_the_results": {"notes": ["Without the coupling, neither edge is a threefold level that lies clear of the other bands, so no split-off energy is given.", "The remaining notes are on the crystal's structure and ground state.", "Its volume ends 5% smaller than in the measured structure from which it began. The calculation leaves out thermal and zero-point expansion."]}, "run_times": {"this_property": ["r²SCAN single point, 2 runs (64 atoms): 11 s (24 k-points) and 24 s (72 k-points) on 16 vCPUs (AMD EPYC).", "r²SCAN single point with band energies, 2 runs (64 atoms, 24 k-points): 21 s (bands at 45 k-points) and 28 s (bands at 85 k-points) on 16 vCPUs (AMD EPYC).", "r²SCAN+SOC single point with band energies (64 atoms, 24 k-points, with a search for the band edges over many further k-points): 80 s on 16 vCPUs (AMD EPYC).", "Together these used 44 vCPU-minutes."]}}